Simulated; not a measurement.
{"formula": "Ca2PtO4", "space_group": "Pbam", "property": "Seebeck coefficient against doping and temperature", "of": {"carriers": "holes"}, "method": {"name": "Boltzmann equation at a constant relaxation time, on HSE06's bands with spin–orbit coupling, as our own script fitted them to its levels and r²SCAN's", "program": "The DFT code and BoltzTraP2 26.3.1", "known_error": "In our only tests with gaps over 1 eV in r²SCAN, on three oxides and TiCoSb, whose gaps reach 2.2 eV, it fell short of all 14 measured coefficients, typically by a third. Our checks add no k-points between the lines that a note describes, so a value can occasionally be off by several times what they show, above all where many bands cross near an edge, as in a supercell."}, "notes": ["Each mass is that of one parabolic band with as many holes and the same conductivity or Seebeck coefficient.", "The values without an axis are for grains of all orientations side by side.", "While one sign of carrier conducts, the coefficient depends on how the relaxation time changes with energy, and not on its length. The second set of values has scattering in proportion to the density of states, which in doped crystals missed measurements by more, nearly always falling short, and sometimes had the wrong sign.", "Doping only moves the Fermi level in the static crystal's bands, which is crude at 10²¹ per cm³. Phonon drag and polarons are left out, and whether the crystal can be so doped or so heated isn't calculated.", "The remaining notes are on the crystal's structure and ground state.", "In our tests on compounds of Rh, Ir, Pd, Pt or Au with oxygen or a halogen, the gap in r²SCAN was typically 30 to 50% narrower than HSE06's, which may itself be too wide."], "caution": "Some of these results are doubtful; see the notes after them.", "structure": {"cell": {"a": 5.736, "b": 9.49, "c": 3.226}, "sites": [["Ca", "4g", 0.0781, 0.3154, 0], ["Pt", "2b", 0, 0, 0.5], ["O", "4g", 0.2127, 0.048, 0], ["O", "4h", 0.137, 0.8026, 0.5]], "relaxed_in": "r²SCAN", "starting_structure": "a calculated one from the Open Quantum Materials Database"}, "values": {"net_doping_per_cm3": [1e+18, 1e+19, 1e+20, 1e+21], "seebeck_coefficient_microvolt_per_K": {"300 K": [642, 445, 255, 99], "600 K": [740, 542, 345, 160], "900 K": [784, 586, 388, 194]}, "seebeck_coefficient_with_scattering_by_density_of_states_microvolt_per_K": {"300 K": [561, 364, 183, 55], "600 K": [670, 472, 277, 103], "900 K": [724, 526, 329, 140]}, "seebeck_coefficient_by_axis_microvolt_per_K": {"a": {"300 K": [633, 436, 246, 90], "600 K": [725, 527, 330, 144], "900 K": [768, 570, 372, 178]}, "b": {"300 K": [648, 451, 260, 103], "600 K": [748, 550, 353, 169], "900 K": [793, 595, 397, 203]}, "c": {"300 K": [640, 443, 253, 98], "600 K": [737, 538, 342, 157], "900 K": [780, 581, 383, 189]}}, "conductivity_over_relaxation_time_1e18_per_ohm_m_s": {"300 K": [0.013, 0.13, 1.3, 12], "600 K": [0.011, 0.11, 1.1, 10], "900 K": [0.0093, 0.092, 0.92, 8.4]}, "conductivity_over_relaxation_time_by_axis_1e18_per_ohm_m_s": {"a": {"300 K": [0.0087, 0.087, 0.84, 7.1], "600 K": [0.0068, 0.068, 0.67, 5.8], "900 K": [0.0051, 0.051, 0.51, 4.5]}, "b": {"300 K": [0.018, 0.18, 1.8, 17], "600 K": [0.016, 0.16, 1.6, 15], "900 K": [0.014, 0.14, 1.4, 13]}, "c": {"300 K": [0.013, 0.13, 1.3, 11], "600 K": [0.011, 0.11, 1.1, 9.8], "900 K": [0.0087, 0.087, 0.87, 7.9]}}, "fermi_level_below_the_valence_band_top_eV": {"300 K": [-0.12, -0.06, 0.0, 0.11], "600 K": [-0.31, -0.19, -0.07, 0.08], "900 K": [-0.53, -0.35, -0.17, 0.03]}, "conductivity_mass_in_electron_masses": {"300 K": [2.1, 2.1, 2.2, 2.4], "600 K": [2.5, 2.5, 2.5, 2.7], "900 K": [3.0, 3.0, 3.1, 3.3]}, "seebeck_mass_in_electron_masses": {"300 K": [3.2, 3.2, 3.3, 3.5], "600 K": [3.4, 3.4, 3.4, 3.4], "900 K": [3.2, 3.2, 3.2, 3.0]}, "highest_power_factor_over_relaxation_time_1e10_W_per_m_K2_s": {"300 K": 12, "600 K": 27, "900 K": 32}, "doping_at_that_power_factor_per_cm3": {"300 K": 6e+20, "600 K": 1e+21, "900 K": 1e+21}, "seebeck_coefficient_at_that_power_factor_microvolt_per_K": {"300 K": 132, "600 K": 163, "900 K": 194}, "gap_of_these_bands_eV": 2.85}, "ground_state": {"method": "r²SCAN", "program": "dft", "energy_above_hull_meV_per_atom": 0, "magnetic_order": "none"}, "notes_on_the_results": {"notes": ["The bands are r²SCAN's, corrected by a fit to HSE06's own levels at 42 k-points. Near the edges the fit misses a point that is left out of it by about 1 meV, on average.", "The bands have a gap of 2.85 eV, against a gap of 1.46 eV in r²SCAN with spin–orbit coupling.", "Within 0.3 eV of their top, the valence bands have maxima at Γ (one valley) and at the zone-boundary point k = (0, 0, 0.5) (one valley, 0.03 eV lower). Here k is in the reciprocal axes of the conventional cell. Valleys with a barrier of under 15 meV between them count as one. Where two bands cross, the interpolation can make the crossing look like a valley.", "The sums count the calculated bands' states within 1.2 eV of the band edges, with BoltzTraP2's limit on the Fermi function's argument (fd._FD_XMAX) set to 60. For the second set, our script finds the mean squared velocity at each energy in bins of 0.005 meV, on up to eight randomly shifted k-meshes.", "BoltzTraP2 interpolated the bands from 619 k-points that symmetry leaves distinct, and misses further points near the edges by about 1 meV. The crystal's lattice planes lie up to 9.5 Å apart, so each k-point near a band edge was put on a line of 12 across the zone, at right angles to those planes. As a check, the sums were repeated with lines of half as many, and with a Fourier series that is smoother from one line to the next, each time with other random shifts. That changes the given tables of Seebeck coefficients and conductivities by 3% or less, with a coefficient's size taken as at least 86 μV/K and at most 500.", "The highest power factor is sought among the dopings of 10¹⁷ to 10²¹ per cm³ that give the coefficient the carriers' own sign, and leave the Fermi level within 0.5 eV of the gap. At 900 K it is still rising at one of those limits."]}, "run_times": {"this_property": ["r²SCAN+SOC single point with band energies, 7 runs (14 atoms, 60 k-points): from 6 s (bands at 8 k-points) to 25 s (bands at 87 k-points) on 16 vCPUs (AMD EPYC), summing to 1.9 min.", "Gaussian-process model of a hybrid's correction to the bands, 3 runs: 1 to 2 s each on 4 vCPUs (AMD EPYC), summing to 5 s.", "HSE06+SOC single point with band energies, 2 runs (14 atoms, 30 k-points, light settings): 60 s (bands at 18 k-points) and 63 s (bands at 12 k-points) on 16 vCPUs (AMD EPYC).", "r²SCAN+SOC single point with band energies, 4 runs (14 atoms, 60 k-points, bands at 91 k-points): 54 s to 2.1 min each on 16 vCPUs (Intel Xeon), summing to 5.9 min.", "BoltzTraP2, band interpolation and Boltzmann transport, 3 runs (14 atoms, 6 bands): from 11 s (619 irreducible k-points) to 12 s (388 irreducible k-points) on 4 vCPUs (AMD EPYC), summing to 34 s.", "BoltzTraP2, band interpolation and search for valleys (14 atoms, 6 bands, 261 irreducible k-points): 4 s on 4 vCPUs (AMD EPYC).", "Together these used 2.7 vCPU-hours."]}}